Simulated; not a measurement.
{"material": "amorphous SiO₂/largely crystalline HfO₂ with an oxide layer of 75% Ti and 25% W", "family": "dipole layers between amorphous silica and largely crystalline hafnia", "design": {"dopant": "W", "codopant": "Ti", "share": 75}, "added_cations_1e14_per_cm2": {"Ti": 5.44, "W": 1.81}, "method": "Learned potentials made this structure. NEP89 quenched the two films, and PET-MAD relaxed them, and then, with every mass set to 25 u, melted the middle of the stack at 5000 K, held it at 3200 K for 4.5 ps, cooled it to 1400 K in 9 ps and then to 100 K, and relaxed it. r²SCAN at 500 eV (PAW, Γ point, dipole correction) then relaxed it for up to 12 steps, towards 0.12 eV/Å. Atoms tagged 0 stayed where the potentials put them, and those tagged 2 moved as one body. The undoped stacks' and crystalline oxides' values were calculated beforehand in the DFT code, with the same PAW files. A threshold shift is the vacuum step of a blank, which is the same stack with a layer of HfO₂, less this stack's.", "check_against_measurements": "This method missed its check: for six elements, differences between mean shifts were 0.32 V off, where 0.25 was allowed and predicting no change gives 0.44. That supports a large change's direction, and not its size. The other quantities are unchecked. Measured with Ti alone, in other stacks: about +0.25 V for 1 nm of its oxide (Maeng et al., Applied Physics Letters 96, 082905, 2010). No measured shift was compared for W.", "limits": "There is no silicon channel, gate metal or fixed charge, and the layer was put at the interface by hand. The potentials have no explicit long-range electrostatics. PET-MAD's energies favour large dipoles more than r²SCAN's do, so it probably exaggerates differences between layers. The slab's free faces can set its gap. The melt's height is fixed by an assumed volume for each oxide, which the added thickness mostly repeats.", "note": "This is one small glass. Its step scatters from glass to glass by 0.6 to 1.2 V, depending on the layer, so only the mean of many is a prediction. A state's shares are as the DFT code divides it among the atoms, and another division would give other shares.", "zero_of_the_shifts": "The blank only adds HfO₂ to HfO₂, which should shift nothing, yet its vacuum step lies 0.26 ± 0.05 V from that of the stack with no layer, for an unknown cause. So the zero of these shifts is unsure by about that much, and those from the blank were mostly more negative than the measured ones. This layer's mean shift is negative from the blank and positive from the stack with no layer, so the calculation doesn't show which way it moves a threshold.", "threshold_shift_of_all_cells_V": {"mean": -0.244, "standard_error": 0.078, "cells": 125, "mean_from_the_stack_with_no_layer": 0.011}, "r2SCAN": {"vacuum_step_hafnia_less_silica_eV": -1.867, "slab_gap_eV": 3.176, "highest_filled_state_shares": {"Si": 0.03, "O": 0.95, "Hf": 0.0, "W": 0.0, "Ti": 0.01}, "lowest_empty_state_shares": {"Si": 0.01, "O": 0.26, "Hf": 0.02, "W": 0.13, "Ti": 0.59}, "threshold_shift_V": 0.088, "largest_force_left_eV_per_angstrom": 0.112, "dopants": {"Ti": {"effective_coordination_number": 4.55, "oxygen_bond_angstrom": 1.885, "share_of_its_oxygens_on_Si": 0.45, "share_of_its_oxygens_on_Hf": 0.36}, "W": {"effective_coordination_number": 4.9, "oxygen_bond_angstrom": 1.855, "share_of_its_oxygens_on_Si": 0.09, "share_of_its_oxygens_on_Hf": 0.73}}, "Si_O_Si_bridges": 41, "oxygens_on_one_Si": 14, "O_O_bonds": 0}, "structure_from_the_learned_potentials": {"cell_angstrom": [10.5, 10.5, 29.0], "elements": "Si O O Si O O O O O O O O O O Si O O O O Si O Si O Si O O O Si O O Si O Si Si O O O O O Si O O Si Si Si Si Si O O O O O O Si Si O O O Si Si Si Si O O O O O O Si Si O O O O O Hf O O Hf Hf O O O Hf Hf O Hf O Hf O O Hf O O O O O O O O O O Hf Hf O Hf O Hf Hf Hf O O Hf O O O O O O O O Hf O O O O O O Hf O O Hf O Hf Hf O Hf O Hf Hf Hf O O O O W O O O O Ti O O W Ti O O Ti O O Ti O O Ti O O Ti O O O", "tags": "01100000110010110111111101010010011001101110101111100110110000110000011012222112121222122211122222122121112111112111221112112121122211112221212211111111111111111111111111", "positions_angstrom": [[5.218, 5.362, 7.839], [5.531, 2.424, 10.799], [8.15, 6.387, 9.729], [4.324, 3.213, 5.95], [1.137, 1.319, 5.765], [6.629, 0.207, 5.968], [0.399, 10.289, 7.92], [4.559, 6.758, 7.28], [3.397, 3.248, 9.664], [1.028, 0.276, 11.909], [2.836, 3.386, 5.308], [2.194, 7.564, 6.496], [0.842, 8.451, 9.899], [7.838, 1.337, 8.085], [2.275, 2.322, 9.032], [0.697, 7.014, 12.084], [4.456, 1.588, 6.078], [9.315, 1.188, 10.48], [9.11, 4.015, 10.026], [0.331, 2.729, 13.955], [5.366, 4.965, 9.409], [3.914, 10.263, 9.039], [6.955, 0.274, 10.328], [4.902, 0.117, 13.956], [0.028, 6.51, 5.347], [7.956, 6.991, 12.437], [10.154, 7.907, 7.501], [1.184, 6.97, 10.525], [5.563, 3.87, 5.074], [4.366, 4.037, 7.372], [0.224, 1.512, 11.189], [4.326, 9.26, 6.127], [7.028, 4.199, 5.775], [9.36, 5.35, 9.116], [2.778, 6.696, 10.597], [3.38, 8.829, 8.492], [7.637, 2.713, 5.984], [8.904, 9.478, 9.207], [2.976, 0.421, 16.143], [1.472, 2.885, 6.044], [2.753, 0.819, 8.756], [9.865, 7.031, 14.296], [7.218, 6.348, 11.114], [0.607, 7.782, 6.177], [4.708, 3.791, 10.394], [0.201, 0.11, 6.298], [8.538, 6.228, 13.773], [5.829, 0.403, 12.653], [1.284, 1.446, 14.166], [5.026, 9.05, 14.462], [3.396, 0.276, 13.335], [1.792, 2.91, 7.636], [9.182, 0.542, 5.987], [5.666, 0.812, 11.102], [8.268, 0.462, 9.441], [9.522, 5.233, 7.397], [4.387, 10.434, 10.567], [1.114, 2.273, 10.127], [10.381, 8.952, 8.733], [7.81, 1.194, 6.483], [5.103, 0.162, 6.52], [3.623, 8.076, 7.066], [0.317, 5.944, 9.618], [10.347, 2.622, 12.367], [5.194, 0.178, 8.127], [0.514, 9.245, 5.463], [6.644, 5.122, 7.07], [0.252, 3.848, 5.571], [9.777, 5.136, 5.81], [1.796, 0.158, 13.365], [3.722, 3.95, 15.819], [8.309, 4.967, 5.088], [5.286, 10.073, 18.098], [5.443, 8.502, 22.102], [5.444, 5.783, 21.917], [1.946, 7.038, 23.499], [1.945, 5.784, 21.917], [1.206, 4.007, 14.365], [7.091, 3.419, 18.452], [5.441, 1.782, 23.491], [5.829, 7.393, 18.591], [3.691, 0.489, 23.855], [5.079, 6.473, 16.105], [7.192, 9.62, 22.388], [0.193, 4.375, 22.405], [1.94, 3.258, 22.109], [7.497, 2.03, 14.894], [7.189, 2.93, 23.925], [8.94, 1.782, 23.493], [8.942, 3.261, 22.112], [3.083, 1.668, 18.786], [10.345, 2.327, 17.09], [2.284, 5.389, 17.778], [7.192, 8.184, 23.921], [1.936, 0.534, 21.904], [8.947, 5.789, 21.923], [8.939, 0.536, 21.904], [1.945, 8.504, 22.101], [0.062, 1.687, 19.031], [0.19, 2.929, 23.926], [5.441, 0.532, 21.903], [6.475, 3.656, 15.448], [3.692, 4.372, 22.398], [1.932, 5.819, 19.747], [8.327, 5.418, 18.062], [5.231, 5.788, 19.764], [3.694, 8.186, 23.92], [9.268, 5.737, 19.824], [3.794, 2.022, 16.95], [1.866, 0.44, 19.736], [7.506, 6.082, 15.031], [3.653, 4.607, 20.264], [5.443, 7.036, 23.5], [7.674, 2.422, 12.994], [3.511, 7.108, 19.684], [3.76, 9.938, 20.22], [7.189, 0.488, 23.86], [3.696, 5.741, 23.872], [0.105, 8.493, 16.396], [7.177, 9.961, 20.28], [0.126, 9.95, 20.334], [3.694, 9.621, 22.384], [7.155, 4.754, 20.248], [0.076, 4.471, 16.729], [7.194, 5.741, 23.878], [8.341, 0.055, 15.223], [8.944, 8.507, 22.11], [0.248, 6.942, 19.526], [8.954, 0.581, 19.862], [5.443, 3.257, 22.106], [0.201, 5.742, 23.881], [1.939, 1.782, 23.492], [5.744, 4.879, 18.027], [5.626, 0.655, 19.683], [4.041, 8.608, 18.37], [4.781, 5.968, 13.745], [0.194, 9.623, 22.386], [0.188, 0.488, 23.861], [8.946, 7.039, 23.506], [6.956, 6.496, 17.013], [7.192, 4.375, 22.403], [0.207, 4.477, 20.231], [3.69, 2.93, 23.921], [0.198, 8.185, 23.919], [8.31, 2.497, 17.161], [1.749, 4.7, 16.148], [2.057, 9.512, 18.302], [7.026, 4.765, 11.508], [9.6, 2.517, 14.994], [1.985, 6.298, 15.171], [5.194, 4.883, 15.145], [1.848, 2.804, 16.772], [5.714, 7.021, 11.128], [9.123, 9.538, 16.494], [4.056, 7.576, 14.8], [5.474, 1.172, 15.076], [0.227, 0.414, 16.555], [1.076, 7.404, 13.794], [3.07, 7.536, 13.19], [1.36, 9.295, 14.194], [1.759, 9.64, 16.469], [4.22, 4.613, 11.696], [8.705, 10.221, 18.079], [4.131, 6.422, 11.863], [3.235, 8.292, 16.437], [7.912, 8.207, 16.673], [8.43, 3.686, 11.854], [5.511, 2.2, 18.158], [9.063, 4.788, 13.167], [7.406, 1.971, 19.846]]}, "structure_after_r2SCAN": {"cell_angstrom": [10.5, 10.5, 29.0], "elements": "Si O O Si O O O O O O O O O O Si O O O O Si O Si O Si O O O Si O O Si O Si Si O O O O O Si O O Si Si Si Si Si O O O O O O Si Si O O O Si Si Si Si O O O O O O Si Si O O O O O Hf O O Hf Hf O O O Hf Hf O Hf O Hf O O Hf O O O O O O O O O O Hf Hf O Hf O Hf Hf Hf O O Hf O O O O O O O O Hf O O O O O O Hf O O Hf O Hf Hf O Hf O Hf Hf Hf O O O O W O O O O Ti O O W Ti O O Ti O O Ti O O Ti O O Ti O O O", "tags": "01100000110010110111111101010010011001101110101111100110110000110000011012222112121222122211122222122121112111112111221112112121122211112221212211111111111111111111111111", "positions_angstrom": [[5.218, 5.362, 7.839], [5.584, 2.51, 10.723], [8.129, 6.521, 9.556], [4.324, 3.213, 5.95], [1.137, 1.319, 5.765], [6.629, 0.207, 5.968], [0.399, 10.289, 7.92], [4.559, 6.758, 7.28], [3.391, 3.283, 9.701], [1.04, 0.518, 11.77], [2.836, 3.386, 5.308], [2.194, 7.564, 6.496], [0.857, 8.464, 9.885], [7.838, 1.337, 8.085], [2.288, 2.363, 9.031], [0.768, 6.97, 11.992], [4.456, 1.588, 6.078], [9.306, 1.238, 10.394], [8.987, 4.116, 9.951], [0.348, 3.061, 13.706], [5.368, 5.004, 9.401], [3.916, 10.271, 9.048], [6.965, 0.272, 10.302], [4.91, 0.444, 13.847], [0.028, 6.51, 5.347], [7.952, 7.358, 12.159], [10.154, 7.907, 7.501], [1.195, 6.957, 10.425], [5.563, 3.87, 5.074], [4.366, 4.037, 7.372], [0.166, 1.705, 11.061], [4.326, 9.26, 6.127], [7.028, 4.199, 5.775], [9.312, 5.427, 9.042], [2.778, 6.664, 10.387], [3.38, 8.829, 8.492], [7.637, 2.713, 5.984], [8.907, 9.47, 9.213], [2.965, 0.768, 15.848], [1.472, 2.885, 6.044], [2.74, 0.837, 8.833], [9.827, 7.522, 14.031], [7.186, 6.607, 10.919], [0.607, 7.782, 6.177], [4.706, 3.856, 10.395], [0.201, 0.11, 6.298], [8.551, 6.636, 13.507], [5.931, 0.635, 12.613], [1.347, 1.821, 13.931], [5.015, 9.393, 14.356], [3.458, 0.652, 13.128], [1.792, 2.91, 7.636], [9.182, 0.542, 5.987], [5.702, 0.9, 11.039], [8.27, 0.457, 9.414], [9.522, 5.233, 7.397], [4.429, 10.476, 10.567], [1.04, 2.475, 10.01], [10.381, 8.952, 8.733], [7.81, 1.194, 6.483], [5.103, 0.162, 6.52], [3.623, 8.076, 7.066], [0.281, 5.955, 9.562], [10.274, 2.869, 12.18], [5.194, 0.178, 8.127], [0.514, 9.245, 5.463], [6.644, 5.122, 7.07], [0.252, 3.848, 5.571], [9.777, 5.136, 5.81], [1.861, 0.498, 13.184], [3.713, 4.287, 15.48], [8.309, 4.967, 5.088], [5.237, 10.568, 17.734], [5.394, 9.015, 21.737], [5.395, 6.296, 21.553], [1.897, 7.55, 23.134], [1.896, 6.297, 21.553], [1.207, 4.374, 14.057], [7.076, 3.881, 18.106], [5.392, 2.295, 23.126], [5.783, 7.846, 18.232], [3.642, 1.002, 23.491], [5.034, 6.785, 15.807], [7.143, 10.133, 22.023], [0.144, 4.888, 22.04], [1.891, 3.77, 21.744], [7.501, 2.375, 14.776], [7.141, 3.442, 23.56], [8.891, 2.295, 23.129], [8.894, 3.773, 21.748], [3.093, 2.076, 18.439], [10.352, 2.697, 16.779], [2.271, 5.775, 17.438], [7.143, 8.697, 23.557], [1.887, 1.046, 21.54], [8.898, 6.301, 21.559], [8.891, 1.048, 21.54], [1.896, 9.017, 21.736], [0.06, 2.146, 18.719], [0.142, 3.442, 23.562], [5.392, 1.044, 21.539], [6.503, 4.06, 15.321], [3.644, 4.885, 22.033], [1.89, 6.31, 19.383], [8.3, 5.788, 17.696], [5.183, 6.255, 19.413], [3.646, 8.698, 23.555], [9.22, 6.232, 19.456], [3.834, 2.372, 16.591], [1.832, 0.892, 19.385], [7.476, 6.497, 14.727], [3.596, 5.089, 19.912], [5.395, 7.549, 23.136], [7.623, 2.764, 12.894], [3.459, 7.578, 19.346], [3.746, 10.401, 19.88], [7.141, 1.0, 23.496], [3.647, 6.254, 23.508], [0.117, 8.833, 16.152], [7.13, 10.446, 19.918], [0.075, 10.425, 19.982], [3.645, 10.133, 22.019], [7.116, 5.246, 19.902], [0.062, 4.84, 16.405], [7.145, 6.254, 23.513], [8.342, 0.407, 14.947], [8.895, 9.02, 21.745], [0.204, 7.419, 19.141], [8.91, 1.064, 19.508], [5.394, 3.769, 21.741], [0.152, 6.254, 23.516], [1.891, 2.295, 23.127], [5.695, 5.316, 17.725], [5.574, 1.144, 19.324], [4.026, 9.072, 18.058], [4.811, 6.35, 13.47], [0.146, 10.135, 22.021], [0.139, 1.0, 23.496], [8.897, 7.552, 23.141], [6.916, 6.884, 16.676], [7.144, 4.887, 22.038], [0.149, 4.974, 19.865], [3.642, 3.443, 23.557], [0.149, 8.698, 23.555], [8.308, 2.826, 16.881], [1.741, 5.028, 15.843], [2.037, 9.927, 18.011], [6.989, 5.077, 11.47], [9.625, 2.858, 14.748], [2.009, 6.66, 14.872], [5.189, 5.209, 14.846], [1.845, 3.162, 16.445], [5.674, 7.246, 10.851], [9.136, 9.887, 16.209], [4.015, 7.906, 14.534], [5.413, 1.564, 14.949], [0.225, 0.773, 16.258], [1.09, 7.721, 13.576], [3.104, 7.88, 12.884], [1.451, 9.632, 14.01], [1.738, 9.986, 16.173], [4.257, 4.727, 11.68], [8.72, 10.598, 17.777], [4.142, 6.584, 11.646], [3.206, 8.632, 16.187], [7.921, 8.57, 16.405], [8.396, 4.001, 11.776], [5.502, 2.663, 17.824], [9.102, 5.172, 13.0], [7.383, 2.468, 19.518]]}, "run_times": ["melt and quench of 2 cells with the learned potential PET-MAD, 64 runs (170 atoms): 3,708 to 6,446 s each on 4 vCPUs (AMD EPYC).", "r²SCAN relaxation, 128 runs (170 atoms): 111 to 1,023 s each on 16 vCPUs (AMD EPYC, Intel Xeon).", "HSE06 single point, 4 runs (170 atoms): 633 to 946 s each on 16 vCPUs (AMD EPYC, Intel Xeon)."]}